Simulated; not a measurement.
{"formula": "CaLa2Ag2", "space_group": "P4/mbm", "property": "orbital make-up of the electronic states", "method": {"name": "r²SCAN, with Löwdin's projections of the states", "program": "our DFT code", "known_error": "In our tests on 61 crystals, our DFT code and VASP agreed within 0.05 eV on a centre and 1 point on a share nine times in ten, but another choice of orbitals often changes a share by 10 to 60% of itself, and typically moves a centre by 0.1 eV, or by 0.3 for an early metal's d and 0.7 for a metal's p."}, "notes": ["Our DFT code projects the states on free atoms' orbitals, made orthogonal by Löwdin's method, and our own script averages over energy, so counts and shares are approximate.", "A shell's centre is the mean energy of the middle 80% of its filled states, over all its element's atoms, and its marks are the means around their 10% and 90% points. Its count includes its share of the bonds, so a formally empty shell has one too.", "Energies are from the Fermi level, and states are counted down to −12 eV, or −17 for La 5d. A shell may have gaps between its marks, so its centre is a mean and needn't be a level. Weight in a distant band can pull a mark far out, and the centre too.", "Densities of states are of both spins, and are converged to about 5%, except beside narrow peaks and in dips. Those at the Fermi level are averaged over about 0.1 eV, so beside a steep edge they take in its tail.", "The rest of the states lies in shells that aren't named, such as most elements' outer s, or in no orbital, as between the atoms. Most metals' empty p shells aren't projected on, so their neighbours' counts and shares take in part of that weight.", "The empty d shell of Ca is projected on for the shares, and not for the counts.", "The d shells of Ca and La are wide enough to take in part of the neighbours' states, so their weight in the filled states and at the Fermi level can be too high.", "The f shell of La is empty in the free atom, so its count is mixed in from other states, and its weight in the filled states and at the Fermi level depends much on the projection."], "values": {"filled_shells": {"La 5d": {"electrons_per_atom": 2.4, "centre_eV": -1.35, "lower_mark_eV": -4.4, "upper_mark_eV": -0.1}, "La 4f": {"electrons_per_atom": 0.1, "centre_eV": -1.44, "lower_mark_eV": -5.2, "upper_mark_eV": -0.1}, "Ag 4d": {"electrons_per_atom": 9.7, "centre_eV": -5.19, "lower_mark_eV": -5.5, "upper_mark_eV": -4.9}}, "states_at_the_fermi_level_per_eV_per_atom": 1.32, "mean_states_per_eV_per_atom_in_ranges_from_the_fermi_level": {"−1.5 to 0 eV": 0.66, "−0.3 to 0 eV": 1.05, "0 to 0.3 eV": 1.31, "0 to 1.5 eV": 1.47}, "shares_at_the_fermi_level_percent": {"La 5d": 62, "Ca 3d": 12, "La 4f": 6, "Ag 4d": 2, "the rest": 18}, "states_at_the_fermi_level_per_eV_per_atom_of_its_element": {"Ca 3d": 0.81, "La 5d": 2.06, "La 4f": 0.19, "Ag 4d": 0.053}}, "structure": {"cell": {"a": 8.631, "c": 4.07}, "sites": [["Ca", "2a", 0, 0, 0], ["La", "4h", 0.162, 0.662, 0.5], ["Ag", "4g", 0.3725, 0.8725, 0]], "relaxed_in": "r²SCAN", "starting_structure": "a calculated one from the Alexandria database"}, "ground_state": {"method": "r²SCAN", "program": "our DFT code", "energy_above_hull_meV_per_atom": 27, "magnetic_order": "none"}, "notes_on_the_results": {"notes": ["Within 1.5 eV of the Fermi level the density of states, per eV and atom and averaged over about 0.1 eV, is highest (2.28) at +1.15 eV. Within 1.5 eV of the Fermi level it is lowest (0.30) at −1.05 eV."]}, "run_times": {"this_property": ["Our DFT code, r²SCAN single point with density of states, 2 runs (10 atoms, 144 k-points, 1,024-point k-mesh for the density of states): 26 to 31 s each on 16 vCPUs (AMD EPYC).", "Of these, the runs added for the analysis of the shells (methods run: r²SCAN) used 8.3 vCPU-minutes.", "Of these, the runs added for the analysis of the Fermi level (methods run: r²SCAN) used 6.9 vCPU-minutes.", "A calculation may also rest on runs that weren't added for it."]}}